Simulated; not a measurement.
{"formula": "InP", "space_group": "F-43m", "property": "the optical frequencies, with the atoms that move in each", "method": {"name": "lattice dynamics at Γ, starting from the crystal as relaxed in rVV10", "program": "VASP 6.6.1", "run_in": "rVV10", "as_run": ["VASP calculated the vibrations at Γ from displacements in rVV10, for the relaxed crystal."], "in_general": "The harmonic frequencies at the zone centre of the primitive cell are calculated in the ground state's own method and magnetic order, for a metal or an insulator. They leave out the longitudinal shift, anharmonicity and the rest of the zone, so they can't show that a crystal is stable. Against 15 or more crystals' measurements, r²SCAN's and HSE06's highest frequency was typically 2 or 3% off, more if soft. Our DFT code gives the force constants, or VASP the forces on displaced atoms, from which our own scripts take them. The scripts impose the crystal's symmetry and the acoustic sum rule, and find the modes."}, "notes": ["VASP calculated the vibrations at Γ from displacements in rVV10, for the relaxed crystal."], "values": {"lowest_optical_vibration_at_Γ_in_cm⁻¹": 283, "highest_vibration_at_Γ_without_the_longitudinal_shift_in_cm⁻¹": 283}, "structure": {"cell": {"a": 5.979}, "sites": [["In", "4a", 0, 0, 0], ["P", "4c", 0.25, 0.25, 0.25]], "relaxed_in": "rVV10", "starting_structure": "a measured one from the Crystallography Open Database"}, "notes_on_the_results": {"notes": ["Optical vibrations at Γ in cm⁻¹: 283 (×3). Its kinetic energy is 79% P and 21% In. In a polar crystal these are the transverse frequencies.", "Each element's frequency in cm⁻¹, if one of its atoms moved in every primitive cell, all in step, with the other atoms held, as a root mean square over sites and directions: In 130 and P 251. The root mean square of all the frequencies at Γ, with the three acoustic ones as zero, is 200 cm⁻¹."]}, "run_times": {"this_calculation": ["VASP, rVV10 forces in one displaced cell for Γ phonons, 2 runs (2 atoms, 9×9×9 k-mesh): 30 to 46 s each on 16 vCPUs."]}}